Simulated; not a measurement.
{"formula": "Cr2TiS4", "space_group": "C2/m", "property": "orbital make-up of the electronic states", "method": {"name": "r²SCAN, with Löwdin's projections of the states", "program": "our DFT code", "known_error": "In our tests on 61 crystals, our DFT code and VASP agreed within 0.05 eV on a centre and 1 point on a share nine times in ten, but another choice of orbitals often changes a share by 10 to 60% of itself, and typically moves a centre by 0.1 eV, or by 0.3 for an early metal's d and 0.7 for a metal's p."}, "notes": ["Our DFT code projects the states on free atoms' orbitals, made orthogonal by Löwdin's method, and our own script averages over energy, so counts and shares are approximate.", "A shell's centre is the mean energy of the middle 80% of its filled states, over all its element's atoms, and its marks are the means around their 10% and 90% points. Its count includes its share of the bonds, so a formally empty shell has one too.", "Energies are from the Fermi level, and states are counted down to −17 eV. A shell may have gaps between its marks, so its centre is a mean and needn't be a level. Weight in a distant band can pull a mark far out, and the centre too.", "Densities of states are of both spins, and are converged to about 5%, except beside narrow peaks and in dips. Those at the Fermi level are averaged over about 0.1 eV, so beside a steep edge they take in its tail.", "The rest of the states lies in shells that aren't named, such as most elements' outer s, or in no orbital, as between the atoms. Most metals' empty p shells aren't projected on, so their neighbours' counts and shares take in part of that weight.", "The remaining notes are on the crystal's structure and ground state.", "r²SCAN can give a metal moments that are too large, or that the real one lacks, and can choose the wrong order."], "caution": "The crystal's structure or ground state is in some doubt; see the notes after the results.", "values": {"filled_shells": {"Cr 3d": {"electrons_per_atom": 4.7, "centre_eV": -3.1, "lower_mark_eV": -6.3, "upper_mark_eV": -1.4}, "Ti 3d": {"electrons_per_atom": 2.8, "centre_eV": -2.52, "lower_mark_eV": -7.4, "upper_mark_eV": -0.2}, "S 3p": {"electrons_per_atom": 4.7, "centre_eV": -4.37, "lower_mark_eV": -6.2, "upper_mark_eV": -2.4}}, "states_at_the_fermi_level_per_eV_per_atom": 0.17, "mean_states_per_eV_per_atom_in_ranges_from_the_fermi_level": {"−1.5 to 0 eV": 0.25, "−0.3 to 0 eV": 0.32, "0 to 0.3 eV": 0.2, "0 to 1.5 eV": 0.71}, "shares_at_the_fermi_level_percent": {"Ti 3d": 56, "Cr 3d": 25, "S 3p": 12, "the rest": 7}, "states_at_the_fermi_level_per_eV_per_atom_of_its_element": {"Cr 3d": 0.15, "Ti 3d": 0.68, "S 3p": 0.035}}, "structure": {"cell": {"a": 13.012, "b": 3.469, "c": 6.141, "beta": 117.68}, "sites": [["Cr", "4i", 0.2639, 0, 0.2781], ["Ti", "2a", 0, 0, 0], ["S", "4i", 0.1292, 0, 0.4477], ["S", "4i", 0.3649, 0, 0.0245]], "relaxed_in": "r²SCAN", "starting_structure": "a calculated one from the Materials Project"}, "ground_state": {"method": "r²SCAN", "program": "our DFT code", "energy_above_hull_meV_per_atom": 10, "magnetic_order": "ferromagnetic", "kind_of_order_is_decided_in_this_method": false}, "notes_on_the_results": {"notes": ["Within 1.5 eV of the Fermi level the density of states, per eV and atom and averaged over about 0.1 eV, is highest (1.39) at +1.35 eV. Within 1.5 eV of the Fermi level it is lowest (0.020) at −1.05 eV.", "The remaining notes are on the crystal's structure and ground state.", "The magnetic order is undecided, since the lowest states are too close to rank with confidence.", "The gap depends on the order: in r²SCAN and on the same k-points, another state, with opposed spins and no net moment, has a gap of 0.24 eV.", "A non-collinear magnetic order, of which none was calculated, is likely to be lower.", "The ground state's bands, in r²SCAN, touch or overlap only slightly, and that functional can close a real gap."]}, "run_times": {"this_property": ["Our DFT code, r²SCAN single point with density of states (7 atoms, 847 k-points, 4,800-point k-mesh for the density of states, spin-polarised): 73 s on 16 vCPUs (AMD EPYC)."]}}